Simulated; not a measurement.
{"material": "amorphous SiO₂/largely crystalline HfO₂ with an oxide layer of 75% Dy and 25% Sm", "family": "dipole layers between amorphous silica and largely crystalline hafnia", "design": {"dopant": "Dy", "codopant": "Sm", "share": 25}, "added_cations_1e14_per_cm2": {"Dy": 5.44, "Sm": 1.81}, "method": "Learned potentials made this structure. NEP89 quenched the two films, and PET-MAD relaxed them, and then, with every mass set to 25 u, melted the middle of the stack at 5000 K, held it at 3200 K for 4.5 ps, cooled it to 1400 K in 9 ps and then to 100 K, and relaxed it. r²SCAN in our DFT code at 500 eV (PAW, Γ point, dipole correction) then relaxed it for up to 12 steps, towards 0.12 eV/Å. Atoms tagged 0 stayed where the potentials put them, and those tagged 2 moved as one body. The undoped stacks' and crystalline oxides' values were calculated beforehand in our DFT code, with the same PAW files. A threshold shift is the vacuum step of a blank, which is the same stack with a layer of HfO₂, less this stack's. The learned potential is poor for open 4f shells, so it melted Y in place of Dy, and only the DFT relaxation tells the two apart. There Dy is trivalent, with its 4f electrons held in the core, so their levels are left out of the gap. The learned potential is poor for open 4f shells, so it melted Y in place of Sm, and only the DFT relaxation tells the two apart. There Sm is trivalent, with its 4f electrons held in the core, so their levels are left out of the gap.", "check_against_measurements": "This method missed its check: for six elements, differences between mean shifts were 0.32 V off, where 0.25 was allowed and predicting no change gives 0.44. That supports a large change's direction, and not its size. The other quantities are unchecked. Measured with Dy alone, in other stacks: about −0.25 V from a 1 nm cap, of which an unknown share reached the interface (Van Elshocht et al., Journal of Vacuum Science and Technology B 27, 209, 2009). No measured shift was compared for Sm.", "limits": "There is no silicon channel, gate metal or fixed charge, and the layer was put at the interface by hand. The potentials have no explicit long-range electrostatics. PET-MAD's energies favour large dipoles more than r²SCAN's do, so it probably exaggerates differences between layers. The slab's free faces can set its gap. The melt's height is fixed by an assumed volume for each oxide, which the added thickness mostly repeats.", "note": "This is one small glass. Its step scatters from glass to glass by 0.6 to 1.2 V, depending on the layer, so only the mean of many is a prediction. A state's shares are as our DFT code divides it among the atoms, and another division would give other shares.", "caution": "Some of these results are doubtful; see the notes after them.", "zero_of_the_shifts": "The blank only adds HfO₂ to HfO₂, which should shift nothing, yet its vacuum step lies 0.26 ± 0.05 V from that of the stack with no layer, for an unknown cause. So the zero of these shifts is unsure by about that much, and those from the blank were mostly more negative than the measured ones.", "threshold_shift_of_all_cells_V": {"mean": -0.396, "standard_error": 0.062, "cells": 128, "mean_from_the_stack_with_no_layer": -0.131}, "r2SCAN": {"vacuum_step_hafnia_less_silica_eV": -0.903, "slab_gap_eV": 3.947, "highest_filled_state_shares": {"Si": 0.0, "O": 0.95, "Hf": 0.05, "Dy": 0.0, "Sm": 0.0}, "lowest_empty_state_shares": {"Si": 0.01, "O": 0.48, "Hf": 0.47, "Dy": 0.03, "Sm": 0.01}, "threshold_shift_V": 0.051, "largest_force_left_eV_per_angstrom": 0.061, "dopants": {"Dy": {"effective_coordination_number": 5.25, "oxygen_bond_angstrom": 2.267, "share_of_its_oxygens_on_Si": 0.5, "share_of_its_oxygens_on_Hf": 0.46}, "Sm": {"effective_coordination_number": 6.12, "oxygen_bond_angstrom": 2.373, "share_of_its_oxygens_on_Si": 0.42, "share_of_its_oxygens_on_Hf": 0.42}}, "Si_O_Si_bridges": 42, "oxygens_on_one_Si": 12, "O_O_bonds": 0}, "structure_from_the_learned_potentials": {"cell_angstrom": [10.5, 10.5, 29.0], "elements": "Si O Si O O O O O O Si O O O O Si Si O Si O Si O O O O Si O Si Si O O Si O O Si Si Si O O O Si O Si O O O Si Si Si Si O O O O O O O O O O O Si Si O O Si O O Si O O O O O O O Hf Hf O O Hf O O O Hf O O Hf O Hf O O Hf O Hf O O Hf Hf O O Hf O O Hf O O O O Hf Hf Hf O O O O O Hf O Hf O O O O O O O O Hf Hf O O O Hf Hf Hf O O O O O O Hf Hf O O O Dy Dy O Dy Dy O Dy O O O O O O O Sm O Sm Dy", "tags": "00010100001101010001111001111001111101100101001000011001000111011110001111212111112121212121211111221211212122221112212222211211122122121222122211111111111111111111", "positions_angstrom": [[9.522, 5.212, 6.404], [1.116, 10.161, 7.615], [8.882, 2.516, 6.398], [0.582, 7.996, 12.8], [2.77, 6.05, 5.572], [7.494, 3.196, 12.372], [8.828, 3.955, 5.621], [6.67, 3.954, 8.971], [2.35, 8.626, 5.69], [1.227, 9.735, 6.025], [6.891, 9.827, 10.304], [6.063, 6.892, 14.946], [7.623, 1.512, 6.131], [4.538, 8.355, 9.992], [9.323, 7.994, 6.344], [3.344, 4.559, 9.149], [2.025, 3.406, 5.31], [4.542, 7.228, 8.855], [2.175, 1.933, 7.36], [3.115, 0.312, 11.069], [8.445, 1.387, 10.515], [0.663, 1.626, 9.517], [2.803, 1.72, 11.822], [5.944, 7.46, 8.036], [6.15, 8.318, 6.656], [4.594, 10.252, 11.587], [7.809, 7.297, 12.003], [9.839, 7.951, 9.552], [2.977, 0.455, 9.445], [8.635, 5.38, 7.772], [1.447, 2.0, 5.903], [4.912, 4.126, 12.264], [5.856, 2.103, 10.841], [9.967, 8.608, 13.838], [7.168, 5.726, 14.576], [8.665, 2.765, 11.345], [1.71, 0.561, 5.182], [4.167, 3.19, 9.346], [6.249, 7.936, 11.83], [3.375, 7.465, 6.14], [9.518, 6.581, 5.562], [5.913, 2.825, 12.305], [7.717, 8.217, 6.236], [4.387, 5.789, 9.543], [3.365, 7.484, 7.766], [2.111, 4.739, 6.286], [1.642, 8.083, 11.547], [8.258, 4.146, 8.747], [6.875, 0.624, 7.297], [3.033, 4.495, 7.581], [9.944, 7.774, 7.85], [10.438, 7.703, 15.141], [9.947, 2.66, 12.298], [5.924, 9.937, 6.749], [8.842, 2.826, 7.996], [9.518, 9.487, 9.976], [4.935, 7.755, 5.685], [0.576, 4.932, 6.784], [10.242, 9.147, 5.656], [0.799, 7.606, 10.212], [8.271, 10.484, 9.753], [5.678, 2.696, 9.346], [5.98, 1.523, 8.289], [8.639, 7.167, 10.571], [5.578, 9.176, 10.914], [8.945, 3.99, 10.248], [8.569, 8.177, 13.106], [1.67, 0.915, 8.513], [10.326, 1.927, 6.026], [8.086, 10.448, 8.142], [2.083, 4.66, 10.087], [2.074, 9.62, 11.463], [7.295, 6.972, 17.67], [0.167, 3.392, 19.247], [1.425, 4.672, 23.813], [2.292, 1.66, 16.447], [8.43, 6.118, 22.283], [2.622, 8.668, 18.978], [8.271, 1.209, 20.261], [10.174, 1.628, 19.68], [3.191, 4.644, 18.796], [1.396, 0.632, 20.092], [6.673, 2.282, 21.807], [10.028, 7.33, 19.625], [1.418, 2.229, 23.75], [8.177, 8.923, 16.171], [3.173, 3.525, 23.389], [10.436, 8.301, 17.847], [6.675, 3.532, 23.394], [1.314, 6.281, 20.009], [4.928, 9.923, 23.81], [3.285, 6.755, 19.176], [10.172, 7.524, 21.792], [3.207, 0.112, 19.279], [2.963, 2.04, 18.477], [3.273, 10.362, 17.237], [1.099, 4.743, 18.143], [4.397, 3.063, 19.326], [6.678, 10.252, 21.996], [8.43, 9.93, 23.808], [6.746, 7.331, 19.615], [3.178, 4.996, 21.998], [1.69, 1.826, 14.561], [7.43, 10.46, 18.952], [10.174, 10.251, 21.986], [5.04, 6.282, 20.152], [3.172, 2.275, 21.802], [4.61, 6.984, 17.613], [4.928, 0.866, 22.288], [10.178, 8.778, 23.376], [1.425, 0.863, 22.275], [10.166, 2.278, 21.796], [5.573, 3.404, 17.855], [5.887, 9.058, 18.936], [3.954, 2.698, 15.817], [8.426, 2.236, 23.759], [4.928, 6.114, 22.286], [3.692, 5.382, 14.463], [3.179, 8.777, 23.38], [6.688, 7.53, 21.801], [3.181, 7.523, 21.797], [3.18, 10.248, 21.989], [4.922, 4.675, 23.818], [6.695, 0.397, 17.082], [4.856, 1.061, 20.01], [1.427, 7.482, 23.745], [0.826, 0.102, 16.554], [9.276, 0.155, 16.126], [9.082, 7.136, 16.668], [8.437, 7.486, 23.758], [6.677, 5.002, 22.004], [5.481, 2.011, 13.628], [8.426, 0.87, 22.281], [1.427, 6.109, 22.279], [1.834, 8.743, 16.941], [4.92, 2.232, 23.763], [8.419, 6.265, 20.182], [4.933, 7.482, 23.756], [8.427, 4.68, 23.814], [10.176, 4.996, 21.994], [9.899, 10.137, 14.217], [6.683, 8.78, 23.386], [10.173, 3.526, 23.385], [1.428, 9.923, 23.8], [8.621, 1.911, 15.461], [9.906, 5.85, 18.046], [6.308, 2.226, 15.808], [4.772, 6.208, 12.753], [1.116, 3.437, 16.602], [10.427, 3.051, 14.472], [1.79, 6.513, 14.254], [7.294, 5.944, 12.86], [1.193, 3.012, 11.018], [1.341, 4.376, 13.478], [6.408, 4.385, 15.099], [9.258, 0.642, 18.122], [8.394, 8.793, 19.606], [2.039, 6.478, 17.354], [2.804, 7.102, 12.161], [8.646, 5.747, 15.205], [3.306, 3.124, 13.737], [2.705, 8.188, 15.311], [4.624, 5.131, 16.459], [5.939, 8.522, 16.679]]}, "structure_after_r2SCAN": {"cell_angstrom": [10.5, 10.5, 29.0], "elements": "Si O Si O O O O O O Si O O O O Si Si O Si O Si O O O O Si O Si Si O O Si O O Si Si Si O O O Si O Si O O O Si Si Si Si O O O O O O O O O O O Si Si O O Si O O Si O O O O O O O Hf Hf O O Hf O O O Hf O O Hf O Hf O O Hf O Hf O O Hf Hf O O Hf O O Hf O O O O Hf Hf Hf O O O O O Hf O Hf O O O O O O O O Hf Hf O O O Hf Hf Hf O O O O O O Hf Hf O O O Dy Dy O Dy Dy O Dy O O O O O O O Sm O Sm Dy", "tags": "00010100001101010001111001111001111101100101001000011001000111011110001111212111112121212121211111221211212122221112212222211211122122121222122211111111111111111111", "positions_angstrom": [[9.522, 5.212, 6.404], [1.116, 10.161, 7.615], [8.882, 2.516, 6.398], [0.555, 7.943, 12.637], [2.77, 6.05, 5.572], [7.496, 3.174, 12.332], [8.828, 3.955, 5.621], [6.67, 3.954, 8.971], [2.35, 8.626, 5.69], [1.227, 9.735, 6.025], [6.872, 9.831, 10.269], [6.002, 6.847, 14.626], [7.623, 1.512, 6.131], [4.505, 8.39, 9.947], [9.323, 7.994, 6.344], [3.349, 4.567, 9.146], [2.025, 3.406, 5.31], [4.542, 7.228, 8.855], [2.175, 1.933, 7.36], [3.102, 0.29, 11.006], [8.421, 1.38, 10.462], [0.66, 1.615, 9.51], [2.763, 1.707, 11.703], [5.944, 7.46, 8.036], [6.15, 8.318, 6.656], [4.573, 10.245, 11.568], [7.772, 7.239, 11.84], [9.831, 7.942, 9.514], [2.999, 0.429, 9.384], [8.635, 5.38, 7.772], [1.447, 2.0, 5.903], [4.949, 4.115, 12.142], [5.859, 2.06, 10.796], [9.932, 8.589, 13.623], [7.12, 5.668, 14.323], [8.654, 2.736, 11.303], [1.71, 0.561, 5.182], [4.169, 3.197, 9.331], [6.228, 7.913, 11.724], [3.375, 7.465, 6.14], [9.518, 6.581, 5.562], [5.919, 2.807, 12.238], [7.717, 8.217, 6.236], [4.4, 5.796, 9.555], [3.365, 7.484, 7.766], [2.111, 4.739, 6.286], [1.646, 8.06, 11.426], [8.258, 4.146, 8.747], [6.875, 0.624, 7.297], [3.033, 4.495, 7.581], [9.944, 7.774, 7.85], [10.394, 7.743, 14.968], [9.928, 2.574, 12.236], [5.924, 9.937, 6.749], [8.842, 2.826, 7.996], [9.508, 9.464, 9.993], [4.935, 7.755, 5.685], [0.576, 4.932, 6.784], [10.242, 9.147, 5.656], [0.809, 7.584, 10.099], [8.269, 10.464, 9.744], [5.674, 2.697, 9.33], [5.98, 1.523, 8.289], [8.616, 7.119, 10.424], [5.559, 9.186, 10.874], [8.962, 3.982, 10.235], [8.539, 8.105, 12.936], [1.67, 0.915, 8.513], [10.326, 1.927, 6.026], [8.086, 10.448, 8.142], [2.086, 4.685, 10.072], [2.059, 9.601, 11.383], [7.068, 6.91, 17.284], [-0.011, 3.344, 18.871], [1.257, 4.612, 23.441], [2.175, 1.607, 16.213], [8.263, 6.057, 21.911], [2.403, 8.63, 18.704], [8.103, 1.162, 19.911], [9.997, 1.586, 19.321], [3.066, 4.626, 18.427], [1.212, 0.586, 19.742], [6.506, 2.221, 21.435], [9.855, 7.29, 19.291], [1.251, 2.168, 23.378], [8.012, 8.919, 15.862], [3.006, 3.464, 23.018], [10.255, 8.296, 17.563], [6.507, 3.471, 23.022], [1.147, 6.199, 19.668], [4.76, 9.862, 23.438], [3.107, 6.743, 18.898], [10.004, 7.464, 21.42], [3.047, 0.056, 18.99], [2.798, 2.003, 18.236], [3.146, 10.306, 16.965], [0.948, 4.74, 17.846], [4.221, 3.014, 19.107], [6.51, 10.191, 21.624], [8.263, 9.869, 23.436], [6.57, 7.268, 19.242], [3.01, 4.935, 21.626], [1.537, 1.811, 14.356], [7.235, 10.405, 18.642], [10.007, 10.19, 21.614], [4.877, 6.196, 19.797], [3.005, 2.214, 21.43], [4.404, 7.067, 17.351], [4.761, 0.805, 21.916], [10.01, 8.718, 23.004], [1.258, 0.802, 21.903], [9.999, 2.218, 21.424], [5.47, 3.314, 17.694], [5.698, 9.006, 18.628], [3.87, 2.606, 15.655], [8.259, 2.176, 23.387], [4.761, 6.053, 21.914], [3.622, 5.369, 14.279], [3.012, 8.716, 23.008], [6.521, 7.469, 21.429], [3.014, 7.462, 21.425], [3.012, 10.187, 21.617], [4.754, 4.614, 23.446], [6.457, 0.313, 16.791], [4.716, 0.997, 19.686], [1.26, 7.421, 23.373], [0.698, 0.075, 16.314], [9.172, 0.106, 15.823], [8.91, 7.144, 16.38], [8.27, 7.425, 23.386], [6.51, 4.942, 21.632], [5.464, 1.955, 13.516], [8.258, 0.809, 21.909], [1.26, 6.048, 21.907], [1.695, 8.7, 16.642], [4.753, 2.171, 23.391], [8.243, 6.209, 19.814], [4.766, 7.422, 23.384], [8.26, 4.619, 23.442], [10.009, 4.935, 21.622], [9.837, 10.129, 13.928], [6.516, 8.719, 23.014], [10.006, 3.465, 23.014], [1.261, 9.862, 23.428], [8.52, 1.88, 15.251], [9.747, 5.831, 17.713], [6.223, 2.186, 15.635], [4.743, 6.2, 12.6], [1.029, 3.436, 16.321], [10.317, 3.103, 14.358], [1.734, 6.481, 14.1], [7.267, 5.861, 12.618], [1.146, 3.047, 10.995], [1.234, 4.391, 13.26], [6.386, 4.343, 14.895], [9.063, 0.575, 17.802], [8.198, 8.719, 19.25], [1.859, 6.475, 17.014], [2.787, 7.073, 12.032], [8.613, 5.73, 14.918], [3.242, 3.121, 13.574], [2.685, 8.215, 15.052], [4.58, 5.102, 16.316], [5.716, 8.555, 16.346]]}, "notes_on_the_results": {"known_limit": "Where our DFT code holds a lanthanide's 4f shell in the core, it uses pslibrary's PAW files with an added f projector. That projector was set by agreement with VASP, so a repeat in VASP isn't wholly independent. "}, "run_times": ["melt and quench of 2 cells with the learned potential PET-MAD, 64 runs (164 atoms): 2,102 to 5,793 s each on 4 vCPUs (AMD EPYC, Intel Xeon).", "r²SCAN relaxation in our DFT code, 128 runs (164 atoms): 162 to 1,256 s each on 16 vCPUs (AMD EPYC, Intel Xeon).", "HSE06 single point in our DFT code, 4 runs (164 atoms): 432 to 1,277 s each on 16 vCPUs (AMD EPYC, Intel Xeon)."]}